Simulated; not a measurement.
{"formula": "SrAs2O6", "space_group": "P-31m", "property": "point defect", "of": {"defect": "W on As's site"}, "method": {"name": "HSE06 supercell at one k-point, with the atoms held where r²SCAN left them after a search in PBEsol, and corrected for its size", "program": "VASP 6.6.1, with our DFT code for the band gap and the permittivities, and pydefect 0.10.1 for the correction"}, "notes": ["Charges from +1 to −1 were calculated, in a supercell of 72 atoms whose images lie 9.7 Å apart. There, at one mean-value k-point, away from Γ, VASP relaxed eight defect structures with PBEsol, and then, with r²SCAN, the best at each charge that the defect held. A relaxation stops, often at its first step in the second functional, once it is predicted to gain under 4 meV more in the first or 8 meV in the second, and that gain is counted. One that runs out of steps may have up to 50 meV left. The size correction (after Kumagai and Oba) uses a static permittivity of 6.9 to 11.0 by axis.", "Where W has a partly filled d or f shell, its levels are less sure, since its structures and spins come from semilocal functionals, and a hybrid too can misplace such a shell.", "Only the nearest neighbours are listed, so longer bonds may be left out.", "The remaining notes are on the crystal's structure and ground state.", "The gap in r²SCAN is typically 20 to 30% too narrow, by our tests."], "caution": "Some of these results are doubtful; see the notes after them.", "structure": {"cell": {"a": 4.871, "c": 5.461}, "sites": [["Sr", "1a", 0, 0, 0], ["As", "2d", "1/3", "2/3", 0.5], ["O", "6k", 0.3829, 0, 0.31]], "relaxed_in": "r²SCAN", "starting_structure": "a calculated one from the Materials Project"}, "values": {"host_band_gap_eV": 5.59, "stable_charges": null, "transition_levels": [{"charges": "+1/0", "above_valence_band_eV": 3.44, "below_conduction_band_eV": 2.15}, {"charges": "0/-1", "above_valence_band_eV": null, "below_conduction_band_eV": null}]}, "ground_state": {"method": "r²SCAN", "program": "our DFT code", "energy_above_hull_meV_per_atom": 0, "magnetic_order": "none"}, "notes_on_the_results": {"notes": ["VASP then ran HSE06 on three of the defect's structures and on the perfect cell, with the atoms held. Those are the states that were stable in r²SCAN or might become so, with any other spin that lay lowest in PBEsol but that neither of the two could hold, and the hybrid hasn't tested any other charge. The valence-band top is the perfect cell's highest level, moved by r²SCAN's step from its k-point to the true top, and the gap of 5.6 eV is HSE06's by our DFT code.", "The study in r²SCAN has these doubts. At a charge of −1, but for the move of the conduction-band bottom to HSE06's, electrons are bound hardly more deeply than in the perfect crystal, if at all, and may lie on the host. So that charge isn't counted. Whether a charge more negative than 0 is stable isn't known, since that turns on an energy that this method can't give. The hybrid ran only on its structures, so a level beside a charge of −1 isn't settled here either.", "As the Fermi level rises through the gap, the defect's charge seems to go from +1 to 0, then −1. (+1/0) lies 3.44 eV above the valence-band top and 2.15 eV below the conduction-band bottom. (0/−1) isn't settled, and came out 5.56 eV above the valence-band top and 0.03 eV below the conduction-band bottom.", "Counting from the valence-band top, the study from r²SCAN's energies, in the same gap, has (+1/0) at 3.62 eV; (0/−1) at 5.32 eV. Not all of that study's levels are settled.", "At a charge of +1, it has 6 O at 1.92 Å, where As had 6 O at 1.84 Å. At a charge of 0, with one unpaired electron and 87% of the atoms' spin on one W, it has 6 O at 1.96 Å, where As had 6 O at 1.84 Å. At a charge of −1, it has 6 O at 1.82 to 1.99 Å, where As had 6 O at 1.84 Å.", "HSE06 often makes so wide a gap too narrow, by a few tenths of an eV or, in the widest, by over 2 eV, so levels may lie further from one edge or both than is given, and one just inside the true gap may be missed.", "Another form of this crystal is 1 meV per atom lower, so this one may be unstable to a distortion that this supercell can't hold."], "on_the_method": {"known_error": "Twenty donors' levels were 0.13 eV from measured ones on average, but the eight deeper than 0.1 eV were 0.3 off and the worst 1.2."}}, "run_times": {"this_property": ["Our DFT code, r²SCAN single point (9 atoms, 96 k-points): 3 s on 4 vCPUs (AMD EPYC 9R45).", "Our DFT code, HSE06 single point with band energies (9 atoms, 4×4×4 k-mesh, bands at 5 k-points): 32 s on 16 vCPUs (Intel Xeon).", "Our DFT code, r²SCAN single point with band energies (9 atoms, 6×6×6 k-mesh, bands at 4 k-points): 6 s on 4 vCPUs (Intel Xeon).", "Our DFT code, r²SCAN DFPT Γ-point phonons, permittivity and Born charges with their ground state (9 atoms, 96 k-points, further k-points of its own for the field's response): 12 s on 16 vCPUs (AMD EPYC).", "pydefect, finite-size charge corrections, 9 runs: 2 to 4 s each on 4 vCPUs, summing to 24 s.", "Its runs, timed or not, include those on the perfect crystal, and the semilocal search for the defect's structures."]}}